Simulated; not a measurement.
{"formula": "Y6AsSe5", "space_group": "C2/m", "property": "plasma frequency and Fermi velocity", "method": {"name": "r²SCAN", "program": "The DFT code and BoltzTraP2 26.3.1", "known_error": "In our tests on 28 metals, its plasma frequencies missed the measured ones by 13% in the median and were mostly too high, most of all in the magnets Fe and FeSn, at 1.7 and 2.6 times the measured."}, "notes": ["BoltzTraP2 interpolated the bands from 4578 irreducible k-points. The sums over the Fermi surface are at 300 K, without spin–orbit coupling. The plasma frequency is Drude's, unscreened. All electrons are taken to have one mean free path λ, which isn't calculated. Correlations that make electrons heavier are left out."], "structure": {"cell": {"a": 7.066, "b": 12.261, "c": 7.08, "beta": 109.43}, "sites": [["Y", "4i", 0.244, 0, 0.7583], ["Y", "8j", 0.2425, 0.1616, 0.241], ["As", "2a", 0, 0, 0], ["Se", "2d", 0, 0.5, 0.5], ["Se", "4g", 0, 0.3333, 0], ["Se", "4h", 0, 0.1693, 0.5]], "relaxed_in": "r²SCAN", "starting_structure": "a calculated one from the Alexandria database"}, "values": {"plasma_frequency_eV": 4.39, "rms_fermi_velocity_1e5_m_per_s": 6.47, "resistivity_times_mean_free_path_1e-16_ohm_m2": 17.6, "lowest_plasma_frequency_eV": 3.97, "highest_plasma_frequency_eV": 4.69, "resistivity_times_mean_free_path_along_best_axis_1e-16_ohm_m2": 15.8, "resistivity_times_mean_free_path_along_worst_axis_1e-16_ohm_m2": 20.5}, "ground_state": {"method": "r²SCAN", "program": "dft", "energy_above_hull_meV_per_atom": 0, "magnetic_order": "none"}, "notes_on_the_results": {"notes": ["The plasma frequency is 4.69 eV normal to the bc plane, 4.48 along b and 3.97 along c, with a root mean square of 4.39. On their own k-mesh, these sums have 0.42 states per eV and atom at the Fermi level.", "The resistivity times λ is 15.8 × 10⁻¹⁶ Ω m² at 2° from the normal to the bc plane, 17.1 along b and 20.5 at 2° from c, with a harmonic mean of 17.6."]}, "run_times": {"this_property": ["r²SCAN single point with band energies, 11 runs (12 atoms, 180 k-points): from 14 s (bands at 88 k-points) to 78 s (bands at 1,567 k-points) on 16 vCPUs (AMD EPYC), summing to 7.4 min.", "BoltzTraP2, band interpolation and Boltzmann transport, 4 runs (12 atoms, 6 bands): from 6 s (595 irreducible k-points) to 16 s (1,567 irreducible k-points) on 4 vCPUs (AMD EPYC), summing to 36 s.", "BoltzTraP2, band interpolation and Boltzmann transport (12 atoms, 6 bands, 4,578 irreducible k-points): 64 s on 32 vCPUs (AMD EPYC).", "Together these used 2.6 vCPU-hours."]}}